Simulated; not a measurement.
{"formula": "Cd4Te3Se", "space_group": "P-43m", "property": "barrier to an ion's migration", "of": {"ion": "Cd", "charge": 2, "mechanism": "interstitial", "path": "the easiest"}, "method": {"name": "HSE06 in a supercell, on paths from nudged elastic bands in the learned potential PET-MAD", "program": "The DFT code, with UPET 0.3.1 and ASE 3.30 for the paths", "known_error": "In our tests on 21 barriers of charged defects in insulators, nearly all of them vacancies, HSE06 missed the measured one by 0.16 eV on average and was too low in 17, where r²SCAN missed by 0.13 eV."}, "notes": ["The barrier is the least energy, above the lowest form of one isolated interstitial, at which the hops that were found join into an endless path. The energy to make the interstitial, its binding to other defects, and zero-point motion are left out.", "The potential's own values and the hops' lengths come from structures that the learned potential PET-MAD relaxed and DFT didn't. The potential was trained on r²SCAN, and has no notion of charge.", "HSE06 samples the supercell's whole zone with one special k-point.", "The limiting hop is that of DFT's path, and needn't be the one that sets the potential's own barrier.", "Fixed settings of the search for hops, unless a run says otherwise: BFGS relaxes the defect's forms to 0.015 eV/Å or for 150 steps, whichever comes first. A band starts with 5 to 9 images between its ends, and has springs of 1 eV/Å² and the improved tangent. FIRE moves it to 0.3 eV/Å or for 25 steps, and then, with its top image climbing and looser limits for the others, to 0.04 eV/Å or for 80 steps. A band that passes a resting place is split there. A top image that hasn't settled is then moved on its own, by BFGS. A hop is given up if its ends relax to other places, if over 0.12 eV/Å is left on its top image, or if an atom jumps over 2.2 Å between images. In a larger cell BFGS relaxes each form and saddle to 0.01 eV/Å or for 110 steps, with a saddle kept from moving along its band. Any band still running 120 minutes into the search is stopped, and so is any relaxation at 180 minutes.", "Fixed settings of DFT's correction of a hop: it takes up to 10 quasi-Newton steps, which start from the potential's force constants and move no atom over 0.2 Å. They end once the next is predicted to change the energy by under 0.02 eV, or 0.06 after the last that is allowed, and that change is added. A saddle whose first forces reach 0.15 eV/Å (rms) is also tested by a step off it, if any step is left. HSE06 takes its own such steps after the semilocal functional's, from that one's geometry and force constants wherever it has settled the cell.", "The values leave out spin–orbit coupling.", "The remaining notes are on the crystal's structure and ground state.", "Without spin–orbit coupling, a narrow gap in r²SCAN+rVV10 of a compound of Sb, Te, Hg or Tl can be too wide as well as too narrow.", "With spin–orbit coupling a gap in r²SCAN+rVV10 is usually too narrow, so it needn't be nearer the real one than the gap without."], "caution": "Some of these results are doubtful; see the notes after them.", "structure": {"cell": {"a": 6.414}, "sites": [["Cd", "4e", 0.2409, 0.2409, 0.2409], ["Te", "3c", 0, 0.5, 0.5], ["Se", "1a", 0, 0, 0]], "relaxed_in": "r²SCAN+rVV10", "starting_structure": "an ordered model of a disordered alloy, made by putting other elements into a structure from the Materials Project or the Crystallography Open Database and relaxing it with the learned potential PET-OMat"}, "values": {"barrier_eV": 0.56, "path_crosses_the_crystal": "in all three directions", "hops_calculated_in_DFT": [{"between": "form A and form B", "length_Å": 2.77, "direction": "along ⟨111⟩", "saddle_above_the_lowest_form_eV": 0.22}, {"between": "form A and form C", "length_Å": 2.76, "direction": "along ⟨111⟩", "saddle_above_the_lowest_form_eV": 0.56}, {"between": "form A and form D", "atoms_move_by_Å": [2.66, 2.3], "saddle_above_the_lowest_form_eV": 0.59}, {"between": "form A and form D", "atoms_move_by_Å": [2.49, 1.05], "saddle_above_the_lowest_form_eV": 0.59}, {"between": "form A and form D", "atoms_move_by_Å": [3.23, 1.05], "saddle_above_the_lowest_form_eV": 0.59}, {"between": "form B and form D", "atoms_move_by_Å": [2.3, 1.88], "saddle_above_the_lowest_form_eV": 0.59}, {"between": "form C and form D", "length_Å": 1.05, "direction": "along ⟨221⟩", "saddle_above_the_lowest_form_eV": 0.59}], "energy_above_the_lowest_form_eV": {"form A": 0.0, "form B": 0.02, "form C": 0.51, "form D": 0.59}, "neighbours_of_the_moving_ion": {"at_the_limiting_saddle": "1 Se at 2.68 Å and 2 Te at 2.84 Å", "nearest_other_atom_there": "Cd at 2.96 Å", "nearest_Se_there_had_they_not_moved": "2.71 Å"}, "by_the_learned_potential_alone": {"barrier_without_size_correction_eV": 0.47, "energies_along_the_limiting_hop_without_size_correction_eV": [0.0, 0.1, 0.33, 0.49, 0.55, 0.45, 0.41], "limiting_hop_bows_by_Å": 0.1}}, "ground_state": {"method": "r²SCAN+rVV10", "program": "dft", "energy_above_hull_meV_per_atom": 11, "magnetic_order": "none"}, "notes_on_the_results": {"notes": ["The supercell has 64 atoms and repeats every 12.8 Å, with the crystal's lattice held. The interstitial is made by adding Cd²⁺, against a uniform background charge, so no polaron goes with it. The lattice is r²SCAN+rVV10's, and HSE06's own could give another barrier. Nothing is added to HSE06 for the dispersion forces that the ground state's method has. The potential has no notion of charge, so its own energies may be those of another charge.", "As the potential relaxes it in this supercell, without DFT, the interstitial can rest in several forms. Form A is at (0.25, 0.25, 0.75), with 1 Se at 2.72 Å and 3 Te at 2.84 Å. Form B, which is 0.04 eV higher, is at (0.50, 0.50, 0.50), with 6 Te at 3.16 Å and 4 Cd at 3.14 Å. Form C, which is 0.41 eV higher, is at (0.00, 0.00, 0.50), with 2 Se at 3.11 to 3.20 Å, 4 Te at 3.20 Å and 4 Cd at 3.00 Å. Form D, which is 0.42 eV higher, is a pair of Cd atoms 3.08 Å apart, in place of one on a site of Cd.", "For the lowest interstitial, 1 of the other forms and 1 of the other saddles, DFT's energy is that of a structure which the potential relaxed and DFT didn't, since DFT's forces on it were already small.", "The barrier isn't corrected for the strain between the defect and its periodic copies, which is often worth 0.1 eV. The potential's correction, from a cell of 256 atoms (22.2 Å), wasn't applied, since not every form and saddle could be followed into that cell.", "For comparison, r²SCAN+rVV10 by the DFT code puts the limiting saddle 0.50 eV above the same form of the interstitial, in the same supercell, where HSE06 has 0.56. The semilocal functional's forces were already small for the interstitial, which it left as the potential had relaxed it.", "On the interstitial as the potential had relaxed it, HSE06 found forces of 0.05 eV/Å (rms), so small that the gain from relaxing was only estimated. On the saddle as r²SCAN+rVV10 had relaxed it, HSE06 found forces of 0.04 eV/Å (rms), so small that the gain from relaxing was only estimated.", "In the supercell the potential has 0.51 eV for the saddle that limits its own easiest path, and on the same structures, with no atom moved, a second potential, PET-OMat, has 0.42 eV.", "The search follows a limited number of forms and hops, and can miss a lower path. Of 13 candidate hops, 9 were followed to a saddle."]}, "run_times": {"this_property": ["HSE06 single point (8 atoms, 3×3×3 k-mesh): 14 s on 16 vCPUs (AMD EPYC).", "HSE06 single point, 13 runs (65 atoms, 1 k-point, charged cell): 87 s to 1.9 min each on 32 vCPUs (AMD EPYC), summing to 22 min.", "The learned potential PET-MAD, relaxations and nudged elastic bands for an interstitial's hops (65 atoms, at least 9 paths, minima and saddles relaxed again with 257 atoms): 8.2 min on 16 vCPUs (Intel Xeon).", "The learned potential PET-MAD, finite-difference Hessian to precondition DFT's steps, 11 runs (65 atoms): 44 to 67 s each on 4 vCPUs, summing to 10 min.", "r²SCAN+rVV10 single point, 22 runs (65 atoms, 1 k-point, charged cell): 13 to 29 s each on 16 vCPUs (AMD EPYC), summing to 7.7 min.", "Together these used 17 vCPU-hours."]}}